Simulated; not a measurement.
{"formula": "CdSe", "space_group": "P6_3mc", "property": "the gap in a hybrid made for molecules, with unscreened exchange at long range", "method": {"name": "a long-range corrected hybrid, starting from the crystal as relaxed in r²SCAN+rVV10", "program": "dft", "settings": {"hybrid": "CAM-B3LYP"}, "run_in": "CAM-B3LYP", "as_run": ["The DFT code calculated the crystal as relaxed in r²SCAN+rVV10, with no atom moved, in CAM-B3LYP, which has 19% exact exchange at short range and 65% at long range, with parameters fitted to molecules."], "in_general": "CAM-B3LYP (Yanai et al., 2004) and LC-ωPBE (Vydrov and Scuseria, 2006) lack a crystal's screening. Spin–orbit coupling and zero-point motion are left out. Allowing for those, in our tests CAM-B3LYP's gaps were 1 to 3 eV too wide in semiconductors and main-group oxides, and LC-ωPBE's 4 to 5, reaching 5 and 7 with partly filled d shells. CAM-B3LYP was within about 1 eV in alkali halides and alkaline-earth fluorides. The DFT code gives the levels and the moments. Our own scripts find the band edges, taking levels between the k-mesh's points from a like hybrid of shorter range."}, "notes": ["The DFT code calculated the crystal as relaxed in r²SCAN+rVV10, with no atom moved, in CAM-B3LYP, which has 19% exact exchange at short range and 65% at long range, with parameters fitted to molecules."], "values": {"band_gap_by_CAM-B3LYP_in_eV": 3.92}, "structure": {"cell": {"a": 4.317, "c": 7.041}, "sites": [["Cd", "2b", "1/3", "2/3", 0], ["Se", "2b", "1/3", "2/3", 0.3759]], "relaxed_in": "r²SCAN+rVV10", "starting_structure": "a measured one from the Crystallography Open Database"}, "notes_on_the_results": {"notes": ["Band gap (CAM-B3LYP): 3.92 eV, direct, at Γ. r²SCAN+rVV10's own gap is 1.09 eV, and direct."]}, "run_times": {"this_calculation": ["CAM-B3LYP single point (4 atoms, 196 k-points): 18 s on 16 vCPUs (Intel Xeon)."]}}